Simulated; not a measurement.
{"formula": "V6O5F19", "space_group": "P1", "property": "band gap", "method": {"name": "HSE06, without phonons or spin–orbit coupling", "program": "dft", "known_error": "In our tests on seven magnetic oxides of Ti or V, HSE06's gap was 0.9 to 2.2 eV wider than the measured one."}, "notes": ["Whether the gap is direct is judged in the zone of the magnetic cell, which is twice as large as the crystal's primitive cell and folds its bands.", "Excitations within a partly filled d shell can absorb light far below this gap.", "The remaining notes are on the crystal's structure and ground state.", "r²SCAN+U+rVV10 can choose the wrong magnetic order, or give one to a crystal that really has none.", "A U can give moments to a compound with one d electron that really has none, as it does the metal SrVO₃, and VO₂, whose ions really pair."], "caution": "The crystal's structure or ground state is in some doubt; see the notes after the results.", "values": {"band_gap_eV": 3.54, "gap_type": "direct", "least_direct_gap_eV": 3.54, "sizes_of_the_largest_moments_within_atomic_spheres_μB": {"V": 0.74}}, "structure": {"cell": {"a": 5.007, "b": 5.42, "c": 13.782, "alpha": 81.55, "beta": 89.82, "gamma": 88.21}, "sites": [["V", "1a", 0, 0, 0], ["V", "1a", 0.0191, 0.6458, 0.6656], ["V", "1a", 0.4177, 0.7084, 0.3292], ["V", "1a", 0.4635, 0.4941, 0.001], ["V", "1a", 0.5025, 0.1129, 0.6732], ["V", "1a", 0.9305, 0.1926, 0.3438], ["O", "1a", 0.1703, 0.2457, 0.9712], ["O", "1a", 0.1835, 0.8944, 0.6381], ["O", "1a", 0.1774, 0.5584, 0.2975], ["O", "1a", 0.2846, 0.7458, 0.97], ["O", "1a", 0.7756, 0.9461, 0.3757], ["F", "1a", 0.0935, 0.5513, 0.7883], ["F", "1a", 0.0961, 0.239, 0.4503], ["F", "1a", 0.0969, 0.888, 0.1195], ["F", "1a", 0.2556, 0.0399, 0.3024], ["F", "1a", 0.2931, 0.4172, 0.6361], ["F", "1a", 0.3527, 0.0658, 0.7872], ["F", "1a", 0.356, 0.3914, 0.1193], ["F", "1a", 0.3556, 0.7256, 0.4523], ["F", "1a", 0.5857, 0.1072, 0.5517], ["F", "1a", 0.586, 0.4303, 0.889], ["F", "1a", 0.6045, 0.7788, 0.2228], ["F", "1a", 0.6889, 0.1206, 0.0397], ["F", "1a", 0.6999, 0.7953, 0.7069], ["F", "1a", 0.6601, 0.4334, 0.3716], ["F", "1a", 0.765, 0.6124, 0.0382], ["F", "1a", 0.7876, 0.2823, 0.7042], ["F", "1a", 0.8589, 0.6111, 0.5573], ["F", "1a", 0.8651, 0.9407, 0.89], ["F", "1a", 0.8501, 0.2766, 0.2209]], "relaxed_in": "r²SCAN+U+rVV10 (U = 1 eV on V)", "starting_structure": "a calculated one from the Materials Project"}, "ground_state": {"method": "r²SCAN+U+rVV10", "program": "dft", "energy_above_hull_meV_per_atom": 25, "band_gap_eV": 1.91, "magnetic_order": "antiferromagnetic"}, "notes_on_the_results": {"notes": ["The remaining notes are on the crystal's structure and ground state.", "The crystal's relaxation moved far from the starting structure.", "Started from a learned potential's guess instead, DFT relaxes the crystal into another form, with space group P1 and 11.94 Å³ per atom, which is 7 meV per atom lower.", "Another structure of this formula, one from the Materials Project in space group P1 too but with its atoms arranged differently, lies 10 meV per atom below the crystal."]}, "run_times": {"this_property": ["HSE06 single point with band energies (60 atoms, 12 k-points, bands at 4 k-points, spin-polarised): 4.4 min on 32 vCPUs (Intel Xeon)."]}}